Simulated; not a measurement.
{"formula": "SrLa2Ni", "space_group": "R3m", "property": "magnetic ground state among collinear orders", "method": {"name": "r²SCAN", "program": "dft", "known_error": "On metals with no moment on V to Ni or in an f shell in our tests, it told rightly whether a magnet has a net moment or is an antiferromagnet in 4 of 7, gave moments to 7 of 18 that have no magnetic order, and made weak magnets' moments several times too large. Its competing phases and elements may have used any of our builds. Put on one zero, their energies agreed within 0.13 meV per atom in nine of ten, but about one magnetic run in fifty ended in another state."}, "notes": ["The moments are spins alone, and a site's is that within a sphere whose radius is about 0.4 of its atom's shortest bond.", "A label such as La2 counts that element's sites, in the structure's order.", "The polarisation is averaged over about 0.1 eV."], "caution": "Some of these results are doubtful; see the notes after them.", "values": {"magnetic_order": "ferromagnetic", "kind_of_order_is_decided_in_this_method": false, "net_moment_μB_per_formula_unit": 0.67, "magnetisation_T": 0.052, "site_moments_μB": {"Sr": 0.07, "La2": 0.05, "Ni": 0.05}, "spin_polarisation_at_fermi_level_percent": 3, "list_of_orders": [{"order": "parallel spins", "energy_meV_per_magnetic_atom": 0}, {"order": "no moments", "energy_meV_per_magnetic_atom": 18.3}]}, "structure": {"cell": {"a": 4.165, "c": 30.291}, "sites": [["Sr", "3a", 0, 0, 0], ["La", "3a", 0, 0, 0.2176], ["La", "3a", 0, 0, 0.4516], ["Ni", "3a", 0, 0, 0.8354]], "relaxed_in": "r²SCAN", "starting_structure": "a calculated one from the Alexandria database"}, "ground_state": {"method": "r²SCAN", "program": "dft", "energy_above_hull_meV_per_atom": null}, "notes_on_the_results": {"notes": ["By their coarse meshes of k-points, the list's energies can be several meV off.", "The magnetic order is undecided, since a rougher run with opposed spins, which are slight within the atomic spheres, ended near or below parallel spins and wasn't followed up. The values are for the lowest of the other states. DFT often gives a metal weak moments that the real one lacks, so this one's may not be real.", "No state is clearly lower than this one, of those found from seven collinear starts. The list's distances and energies, per La or Ni atom, are from rougher runs with fewer k-points, on the structure relaxed from parallel spins. With the two compared states relaxed and with the full k-points, the best other state lies 18.1 meV per La or Ni atom higher. Most of the moment lies outside the spheres of the atoms that count as magnetic, so these energies aren't couplings between those atoms' spins. One rougher run, whose opposed spins are slight within the atomic spheres, ended 0.5 meV per La or Ni atom below parallel spins, and isn't counted among the other states. So parallel spins may lead by less or not at all."]}}